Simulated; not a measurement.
{"formula": "Ba2Zn2O2TeSe", "space_group": "P3m1", "property": "orbital make-up of the electronic states", "method": {"name": "r²SCAN, with Löwdin's projections of the states", "program": "our DFT code", "known_error": "In our tests on 61 crystals, our DFT code and VASP agreed within 0.05 eV on a centre and 1 point on a share nine times in ten, but another choice of orbitals often changes a share by 10 to 60% of itself, and typically moves a centre by 0.1 eV, or by 0.3 for an early metal's d and 0.7 for a metal's p."}, "notes": ["Our DFT code projects the states on free atoms' orbitals, made orthogonal by Löwdin's method, and our own script averages over energy, so counts and shares are approximate.", "A shell's centre is the mean energy of the middle 80% of its filled states, over all its element's atoms, and its marks are the means around their 10% and 90% points. Its count includes its share of the bonds, so a formally empty shell has one too.", "What a shell has below the lowest energy that is counted, as in the 2s bands of N, O and F, is left out, so its count can be short.", "In our tests against measurement (in arXiv:1505.05245 and arXiv:2007.11150), r²SCAN put the d states of Zn and Cd 1.6 to 3.2 eV too high.", "Energies are from the valence-band top, and states are counted down to −12 eV, or −17 for Ba 5p, Zn 3d and Te 5s. A shell may have gaps between its marks, so its centre is a mean and needn't be a level. Weight in a distant band can pull a mark far out, and the centre too.", "The shares of the highest filled and the lowest empty state are means over any states that are degenerate with them. Those within 0.3 eV can differ, since a flatter band nearby can outweigh that state.", "The empty d shell of Ba is projected on for the shares, and not for the counts.", "The d shell of Ba is wide enough to take in part of the neighbours' states, so its weight in the filled states can be too high.", "These states are calculated without spin–orbit coupling, which would split Ba 5p, Se 4p and Te 5p.", "The remaining notes are on the crystal's structure and ground state.", "The gap of an oxide of Zn, Cd, In or tetravalent Sn in r²SCAN is often half the real one.", "With spin–orbit coupling a gap in r²SCAN is usually too narrow, so it needn't be nearer the real one than the gap without."], "caution": "Some of these results are doubtful; see the notes after them.", "values": {"filled_shells": {"Ba 5p": {"electrons_per_atom": 5.9, "centre_eV": -11.82, "lower_mark_eV": -12.2, "upper_mark_eV": -10.9}, "Zn 3d": {"electrons_per_atom": 10.0, "centre_eV": -6.41, "lower_mark_eV": -6.6, "upper_mark_eV": -5.9}, "O 2p": {"electrons_per_atom": 5.4, "centre_eV": -2.17, "lower_mark_eV": -4.5, "upper_mark_eV": -1.2}, "Te 5s": {"electrons_per_atom": 1.9, "centre_eV": -10.62, "lower_mark_eV": -11.5, "upper_mark_eV": -8.3}, "Te 5p": {"electrons_per_atom": 5.2, "centre_eV": -1.98, "lower_mark_eV": -4.5, "upper_mark_eV": -0.7}, "Se 4p": {"electrons_per_atom": 5.2, "centre_eV": -2.48, "lower_mark_eV": -4.9, "upper_mark_eV": -1.3}}, "shares_within_0.3_eV_of_the_valence_band_top_percent": {"Te 5p": 87, "Zn 3d": 4, "O 2p": 4, "Ba 5d": 2, "the rest": 3}, "shares_within_0.3_eV_of_the_conduction_band_bottom_percent": {"Ba 5d": 6, "Se 4p": 6, "O 2p": 5, "Te 5p": 1, "the rest": 81}, "shares_of_the_highest_filled_state_percent": {"Te 5p": 89, "Zn 3d": 4, "O 2p": 3, "Ba 5d": 2, "the rest": 3}, "shares_of_the_lowest_empty_state_percent": {"Ba 5d": 6, "O 2p": 4, "Se 4p": 2, "Te 5s": 1, "the rest": 86}}, "structure": {"cell": {"a": 4.248, "c": 12.517}, "sites": [["Ba", "1a", 0, 0, 0], ["Ba", "1b", "1/3", "2/3", 0.4819], ["Zn", "1c", "2/3", "1/3", 0.2711], ["Zn", "1c", "2/3", "1/3", 0.7892], ["O", "1c", "2/3", "1/3", 0.4217], ["O", "1c", "2/3", "1/3", 0.9403], ["Te", "1a", 0, 0, 0.7044], ["Se", "1b", "1/3", "2/3", 0.2038]], "relaxed_in": "r²SCAN", "starting_structure": "a calculated one from the Open Quantum Materials Database"}, "ground_state": {"method": "r²SCAN", "program": "our DFT code", "energy_above_hull_meV_per_atom": 43, "magnetic_order": "none"}, "notes_on_the_results": {"notes": ["The highest energy at which Ba 5p holds most of the states is −11.28 eV, and the next band begins 0.25 eV above that.", "The rest of the states lies in shells that aren't named, such as most elements' outer s, or in no orbital, as between the atoms. At the conduction-band bottom it is so large that the named shells are a poor description. Most metals' empty p shells aren't projected on, so their neighbours' counts and shares take in part of that weight."]}, "run_times": {"this_property": ["Our DFT code, r²SCAN single point with density of states, 2 runs (8 atoms, 147 k-points, 1,125-point k-mesh for the density of states): 14 to 17 s each on 16 vCPUs (AMD EPYC).", "Of these, the runs added for the analysis of the shells (methods run: r²SCAN) used 3.7 vCPU-minutes.", "Of these, the runs added for the analysis of the band edges (methods run: r²SCAN) used 4.5 vCPU-minutes.", "A calculation may also rest on runs that weren't added for it."]}}